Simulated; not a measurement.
{"series": "Mn between the atoms in different crystals, at a charge of +2, as a scatterer of heat", "what_changes": "the host, in order of its own conductivity", "about": "These values are gathered from the members' own records, and the series may have further members that aren't given here. A pair of members is compared in the methods that have both. The methods disagree on it if two put it in opposite orders, each by more than any stated margin, and it's otherwise too close to tell if one is within that margin. Signs are counted likewise. A percentage is null where the mean size is within the margin. Agreement between methods doesn't show that they're right.", "quantities": [{"quantity": "the thermal resistivity that 1e20 defects per cm³ add at 300 K, in m K/kW", "methods_and_checks": ["Each value is from VASP's force constants in that method, our T-matrix for one defect, and phono3py's Boltzmann equation, with our own sum over the three lowest branches. HSE06 and PBEsol take part of their force constants from r²SCAN, so the three aren't independent. Scattering by free carriers is left out, and for dopants that give them the measured added resistivity is typically four times r²SCAN's. For other impurities r²SCAN's is typically off by a factor of 1.6, either way. Both missed our pass mark of 1.5. Defects nearly always lower the conductivity, so the tally of signs says little here."], "members": [{"member": "GaAs", "r²SCAN": 9.13, "HSE06": 9.4, "PBEsol": 9.49}, {"member": "3C-SiC", "r²SCAN": 2.91, "HSE06": 2.91, "PBEsol": 3.03}], "agreement": {"all methods": {"on_each_member's_sign": {"agree": 2, "disagree": 0}, "on_each_pair's_order": {"agree": 1, "disagree": 0}}, "HSE06 against r²SCAN": {"on_each_member's_sign": {"agree": 2, "disagree": 0}, "on_each_pair's_order": {"agree": 1, "disagree": 0}, "mean_difference": 0.135, "mean_absolute_difference_as_percent_of_the_mean_size": 2.2, "mean_absolute_difference_in_changes_between_members_as_percent_of_their_mean_size": 4.3}, "PBEsol against r²SCAN": {"on_each_member's_sign": {"agree": 2, "disagree": 0}, "on_each_pair's_order": {"agree": 1, "disagree": 0}, "mean_difference": 0.24, "mean_absolute_difference_as_percent_of_the_mean_size": 4.0, "mean_absolute_difference_in_changes_between_members_as_percent_of_their_mean_size": 3.9}}}, {"quantity": "the fall in the conductivity, as a mean over directions, at 300 K with 1e20 defects per cm³, in per cent", "methods_and_checks": ["Each value is from VASP's force constants in that method, our T-matrix for one defect, and phono3py's Boltzmann equation, with our own sum over the three lowest branches. HSE06 and PBEsol take part of their force constants from r²SCAN, so the three aren't independent. Scattering by free carriers is left out, and for dopants that give them the measured added resistivity is typically four times r²SCAN's. For other impurities r²SCAN's is typically off by a factor of 1.6, either way. Both missed our pass mark of 1.5. Defects nearly always lower the conductivity, so the tally of signs says little here."], "members": [{"member": "GaAs", "r²SCAN": 28.3, "HSE06": 30.6, "PBEsol": 25.9}, {"member": "3C-SiC", "r²SCAN": 58.1, "HSE06": 60.1, "PBEsol": 58.4}], "agreement": {"margin": 1.0, "all methods": {"on_each_member's_sign": {"agree": 2, "disagree": 0}, "on_each_pair's_order": {"agree": 1, "disagree": 0}}, "HSE06 against r²SCAN": {"on_each_member's_sign": {"agree": 2, "disagree": 0}, "on_each_pair's_order": {"agree": 1, "disagree": 0}, "mean_difference": 2.15, "mean_absolute_difference_as_percent_of_the_mean_size": 5.0, "mean_absolute_difference_in_changes_between_members_as_percent_of_their_mean_size": 1.0}, "PBEsol against r²SCAN": {"on_each_member's_sign": {"agree": 2, "disagree": 0}, "on_each_pair's_order": {"agree": 1, "disagree": 0}, "mean_difference": -1.05, "mean_absolute_difference_as_percent_of_the_mean_size": 3.1, "mean_absolute_difference_in_changes_between_members_as_percent_of_their_mean_size": 9.1}}}]}